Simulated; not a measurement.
{"formula": "Ca2ScIn3", "space_group": "Cmmm", "property": "orbital make-up of the electronic states", "method": {"name": "r²SCAN, with Löwdin's projections of the states", "program": "our DFT code", "known_error": "In our tests on 61 crystals, our DFT code and VASP agreed within 0.05 eV on a centre and 1 point on a share nine times in ten, but another choice of orbitals often changes a share by 10 to 60% of itself, and typically moves a centre by 0.1 eV, or by 0.3 for an early metal's d and 0.7 for a metal's p."}, "notes": ["Our DFT code projects the states on free atoms' orbitals, made orthogonal by Löwdin's method, and our own script averages over energy, so counts and shares are approximate.", "A shell's centre is the mean energy of the middle 80% of its filled states, over all its element's atoms, and its marks are the means around their 10% and 90% points. Its count includes its share of the bonds, so a formally empty shell has one too.", "Energies are from the Fermi level, and states are counted down to −17 eV. A shell may have gaps between its marks, so its centre is a mean and needn't be a level. Weight in a distant band can pull a mark far out, and the centre too.", "Densities of states are of both spins, and are converged to about 5%, except beside narrow peaks and in dips. Those at the Fermi level are averaged over about 0.1 eV, so beside a steep edge they take in its tail.", "The rest of the states lies in shells that aren't named, such as most elements' outer s, or in no orbital, as between the atoms. Most metals' empty p shells aren't projected on, so their neighbours' counts and shares take in part of that weight.", "The empty d shell of Ca is projected on for the shares, and not for the counts.", "The d shells of Ca and Sc are wide enough to take in part of the neighbours' states, so their weight in the filled states and at the Fermi level can be too high.", "These states are calculated without spin–orbit coupling, which would split In 5p."], "structure": {"cell": {"a": 5.257, "b": 15.788, "c": 7.532}, "sites": [["Ca", "2a", 0, 0, 0], ["Ca", "2d", 0, 0, 0.5], ["Ca", "4i", 0, 0.337, 0], ["Sc", "4j", 0, 0.3344, 0.5], ["In", "4l", 0, 0.5, 0.2675], ["In", "8n", 0, 0.1719, 0.2686]], "relaxed_in": "r²SCAN", "starting_structure": "a calculated one from the Alexandria database"}, "values": {"filled_shells": {"Sc 3d": {"electrons_per_atom": 1.8, "centre_eV": -1.62, "lower_mark_eV": -5.1, "upper_mark_eV": -0.2}, "In 5s": {"electrons_per_atom": 1.4, "centre_eV": -5.55, "lower_mark_eV": -7.2, "upper_mark_eV": -2.4}, "In 5p": {"electrons_per_atom": 2.6, "centre_eV": -2.0, "lower_mark_eV": -5.1, "upper_mark_eV": -0.5}}, "states_at_the_fermi_level_per_eV_per_atom": 0.46, "mean_states_per_eV_per_atom_in_ranges_from_the_fermi_level": {"−1.5 to 0 eV": 0.5, "−0.3 to 0 eV": 0.45, "0 to 0.3 eV": 0.54, "0 to 1.5 eV": 0.84}, "shares_at_the_fermi_level_percent": {"In 5p": 38, "Sc 3d": 33, "Ca 3d": 22, "In 5s": 4, "the rest": 4}, "states_at_the_fermi_level_per_eV_per_atom_of_its_element": {"Ca 3d": 0.3, "Sc 3d": 0.89, "In 5s": 0.036, "In 5p": 0.35}}, "ground_state": {"method": "r²SCAN", "program": "our DFT code", "energy_above_hull_meV_per_atom": 38, "magnetic_order": "none"}, "notes_on_the_results": {"notes": ["Within 1.5 eV of the Fermi level the density of states, per eV and atom and averaged over about 0.1 eV, is highest (1.21) at +1.00 eV. Within 1.5 eV of the Fermi level it is lowest (0.43) at −0.50 eV."]}, "run_times": {"this_property": ["Our DFT code, r²SCAN single point with density of states, 2 runs (12 atoms, 245 k-points, 1,521-point k-mesh for the density of states): 45 to 46 s each on 16 vCPUs (AMD EPYC).", "Of these, the runs added for the analysis of the shells (methods run: r²SCAN) used 12 vCPU-minutes.", "Of these, the runs added for the analysis of the Fermi level (methods run: r²SCAN) used 12 vCPU-minutes.", "A calculation may also rest on runs that weren't added for it."]}}